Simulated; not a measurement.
{"material": "amorphous As₂₁Si₁₅Te₆₄", "nominal_atomic_percent": {"As": 21.0, "Si": 15.0, "Te": 64.0}, "how_its_cells_were_made": "A learned potential (a NEP) cooled 6 melts of about 100 atoms (starting temperature 1200 K) at 0.7 K/ps, under 0.3 GPa, and another, PET-MAD, annealed them. VASP, in r²SCAN+rVV10 without spin, then relaxed each glass's atoms and volume at 0 K. The melts were cooled under a load, which was chosen to bring six trial glasses near their measured densities. So fast a quench leaves more disorder than a real glass has, and the composition may really crystallise or unmix.", "cell": "Number 3 of 5. One cell's values scatter about the glass's.", "atoms_in_the_cell": {"As": 22, "Si": 15, "Te": 66}, "structure": {"method": "A learned potential's quench, last relaxed in r²SCAN+rVV10 by our DFT code.", "cubic_cell_side_angstrom": 15.191, "positions_angstrom": {"As": [[4.29, 3.69, 9.43], [6.97, 3.04, 12.46], [13.28, 6.57, 8.14], [13.57, 14.32, 10.04], [14.13, 4.58, 6.99], [8.02, 11.55, 6.25], [11.06, 8.76, 0.44], [10.12, 9.01, 9.89], [11.84, 3.55, 7.16], [14.39, 10.68, 14.12], [0.06, 8.03, 8.45], [4.86, 5.32, 15.03], [2.4, 0.98, 5.85], [1.06, 4.91, 10.69], [3.03, 8.36, 10.99], [12.5, 11.1, 12.6], [11.35, 9.97, 6.05], [8.61, 2.15, 5.33], [7.33, 11.32, 3.86], [11.98, 2.23, 9.26], [9.25, 8.73, 5.7], [13.5, 12.36, 0.49]], "Si": [[5.34, 8.68, 2.55], [5.51, 3.86, 6.15], [10.59, 10.15, 13.77], [13.89, 3.06, 0.28], [11.41, 2.38, 12.78], [10.68, 10.16, 2.31], [6.45, 1.76, 14.41], [4.66, 3.3, 11.78], [3.31, 11.85, 1.86], [13.37, 8.72, 15.1], [8.77, 9.41, 3.47], [3.93, 5.28, 12.87], [2.96, 1.67, 9.59], [0.36, 12.68, 1.6], [3.68, 11.49, 10.04]], "Te": [[8.99, 11.96, 14.48], [6.43, 2.75, 8.24], [7.07, 11.0, 11.26], [13.31, 9.08, 11.15], [3.33, 7.08, 5.39], [5.8, 6.37, 6.4], [3.61, 10.65, 12.38], [1.22, 13.02, 5.44], [9.2, 8.57, 12.31], [5.83, 14.55, 14.0], [6.55, 14.52, 1.56], [1.27, 10.45, 2.39], [12.64, 9.59, 3.78], [10.28, 3.57, 14.69], [12.87, 0.87, 1.24], [12.54, 5.18, 0.77], [1.51, 6.1, 13.02], [7.58, 7.61, 2.14], [0.31, 8.68, 5.93], [10.27, 0.37, 8.39], [4.48, 2.8, 0.46], [10.07, 12.58, 1.8], [10.37, 6.43, 5.4], [2.04, 6.28, 8.7], [9.23, 5.66, 7.91], [4.27, 9.32, 8.79], [0.51, 2.25, 9.35], [10.6, 2.63, 3.73], [14.85, 14.39, 3.39], [1.0, 3.37, 1.29], [7.92, 7.84, 8.88], [2.35, 13.59, 0.29], [8.45, 1.43, 0.78], [8.29, 14.91, 4.39], [3.54, 6.89, 2.65], [4.13, 12.96, 4.1], [13.83, 5.53, 4.55], [10.47, 3.69, 10.84], [6.92, 13.91, 6.61], [5.23, 7.13, 11.76], [10.43, 12.39, 5.54], [4.03, 0.54, 3.82], [9.46, 11.58, 9.85], [7.24, 5.18, 13.97], [14.65, 0.17, 7.83], [5.65, 13.05, 9.83], [6.77, 3.38, 4.0], [5.14, 10.48, 0.78], [13.98, 14.55, 14.23], [3.26, 1.2, 12.06], [2.26, 10.56, 6.71], [0.49, 13.63, 11.48], [8.81, 0.16, 10.75], [10.85, 15.07, 12.57], [12.95, 12.03, 8.83], [3.61, 15.08, 7.97], [13.98, 2.65, 12.95], [13.07, 7.13, 13.14], [13.59, 12.76, 6.21], [1.3, 11.92, 9.27], [14.68, 7.23, 1.44], [14.86, 3.04, 3.68], [5.35, 9.82, 4.8], [3.0, 3.56, 5.86], [13.63, 5.24, 10.38], [12.3, 1.47, 5.65]]}}, "density": {"method": "The volume that VASP's r²SCAN+rVV10 gave after the learned potential's quench.", "known_error": "It was about 4% under the measured density in 32 chalcogenide glasses and films.", "g_per_cm3": 4.97}, "thermal_conductivity": {"method": "Calculated by the harmonic theory of Allen and Feldman, in r²SCAN+rVV10 without spin, by our plane-wave PAW DFT code. That relaxed the cell's atoms again at its volume, to 0.003 eV/Å, and found its force constants by perturbation theory, at 300 eV and Γ. They were interpolated to 4×4×4 wavevectors. The long-ranged forces of the Born charges are left out in this cell, where the filled and empty levels at that k-point, which may be a defect's, lie within 0.5 eV, and the levels there are smeared by 0.05 eV. A mode's diffusivity sums its couplings to the others by the heat flux, and we gave that sum's delta function a Gaussian's standard deviation of 0.3 meV, which is four spacings of the lower half of the modes. The modes have Bose–Einstein statistics, and the structure is frozen at every temperature. Anharmonicity, the long free paths of sound waves, any electrons' heat and a film's interfaces are left out.", "known_error": "It usually reads low, and it failed its check on changes. For about 35 chalcogenide glasses and films at room temperature, it gave a median of about 0.75 of the measured value, and 0.6 to 1.15 for eight in ten. Most bulk selenides read about 0.7, as did Ge₂Sb₂Te₅, the best-measured film, while one laboratory's films and two Te-rich glasses mostly read high. It followed the changes among bulk Ge–Ga–Se glasses, but among like tellurides it did worse than assuming none. Other temperatures are unchecked, and many such glasses soften or crystallise below 600 K.", "at_300_k_w_per_m_k": 0.109, "along_x_y_and_z_at_300_k_w_per_m_k": [0.109, 0.109, 0.11], "by_temperature_w_per_m_k": {"100 K": 0.104, "150 K": 0.107, "200 K": 0.108, "250 K": 0.109, "300 K": 0.109, "400 K": 0.11, "500 K": 0.11, "600 K": 0.11}}, "notes_on_the_results": {"remarks": ["One melt gave no relaxation. The relaxation stalled."]}, "run_times": ["r²SCAN+rVV10 relaxation, perturbation theory and Allen–Feldman sums in our DFT code (103 atoms): 2,833 s on 16 vCPUs (AMD EPYC)."]}